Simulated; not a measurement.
{"formula": "BaZnAl2", "space_group": "R-3m", "property": "electric field gradients and quadrupole couplings", "method": {"name": "r²SCAN", "program": "dft", "known_error": "In our tests on 74 crystals, 83 quadrupole couplings of various elements lay typically 10% from the measured ones, and within 25% four times in five, though small ones can be far off."}, "notes": ["The gradients are for atoms at rest. Vzz is the tensor's principal value of largest size. A coupling is the size of eQVzz/h, for the isotope's tabulated quadrupole moment Q (Stone, IAEA, INDC(NDS)-0833, 2021)."], "caution": "Some of these results are doubtful; see the notes after them.", "values": {"sites": {"Ba": {"Vzz_1e21_V_per_m2": -2.2, "asymmetry": 0.0, "isotope": "137Ba", "quadrupole_coupling_size_MHz": 12.6, "highest_NQR_line_MHz": 6.28}, "Zn": {"Vzz_1e21_V_per_m2": 3.96, "asymmetry": 0.0, "isotope": "67Zn", "quadrupole_coupling_size_MHz": 11.7, "highest_NQR_line_MHz": 3.5}, "Al": {"Vzz_1e21_V_per_m2": 0.05, "asymmetry": 0.0, "Vzz_axis": "along c", "isotope": "27Al", "quadrupole_coupling_size_MHz": 0.165, "highest_NQR_line_MHz": 0.049}}}, "structure": {"cell": {"a": 4.354, "c": 19.134}, "sites": [["Ba", "3a", 0, 0, 0], ["Zn", "3b", 0, 0, 0.5], ["Al", "6c", 0, 0, 0.2034]], "relaxed_in": "r²SCAN", "starting_structure": "a calculated one from the Alexandria database"}, "ground_state": {"method": "r²SCAN", "program": "dft", "energy_above_hull_meV_per_atom": 85, "magnetic_order": "none"}, "notes_on_the_results": {"notes": ["At Al, a coarser mesh of k-points changes the gradient by 36%.", "By Löwdin's projections, Al's p orbital along the axis of Vzz holds 0.83 electrons, and the two across it 0.83 each on average. These counts move charge from anions to cations, so they compare only between sites with like neighbours, and to about 0.03 electron. In our tests an imbalance of under 0.2 electron followed the gradient poorly.", "At Ba and Zn, a coarser mesh of k-points may change the gradient by up to a quarter, or by 0.04 × 10²¹ V/m² where it is small."]}, "run_times": {"this_property": ["r²SCAN single point with electric field gradients (4 atoms, 10,584 k-points): 13 s on 16 vCPUs (AMD EPYC).", "r²SCAN single point with electric field gradients (4 atoms, 4,000 k-points): 19 s on 4 vCPUs (AMD EPYC).", "r²SCAN single point (4 atoms, 2,048 k-points): 17 s on 4 vCPUs (AMD EPYC).", "Together these used 5.9 vCPU-minutes."]}}